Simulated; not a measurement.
{"formula": "NiCuZn", "space_group": "Imm2", "property": "optical response and colour of a metal", "method": {"name": "r²SCAN", "program": "dft", "known_error": "In our tests on 21 metals, its reflectance near 633 nm missed the measured one by 4 percentage points in the median, but by 19 to 28 in copper, TiN and AuAl₂, and in an earlier test by 38 in VN."}, "notes": ["The spectrum is that of independent particles, without local fields or spin–orbit coupling. The free electrons' damping isn't calculated, but taken as 0.1 eV. The transitions between bands are smeared by 0.1 eV, and their lifetimes, which would smooth peaks and dips, are left out.", "A reflectance is a flat surface's at normal incidence, and the colour is that of its mirror reflection in daylight. They and ε are means over polarisations. The film is free-standing and has that mean ε, and the sunlight is AM1.5G. The sphere is far smaller than the wavelength, and a value for a range is a mean over photon energy.", "r²SCAN puts the filled d bands of Cu too high, so any transitions from them begin too low, in a true metal by some tenths of an eV.", "The lowest plasmon is taken as the first energy at which ε₁ rises through zero with an ε₂ under 2, or under 5 if that zero is sharp. The strongest peak of energy loss can lie far higher. Over 8 eV ε₁ often grazes zero, so the plasmon can be many eV wide, and another zero could have counted. Its energy hasn't been tested against measurement."], "structure": {"cell": {"a": 2.596, "b": 3.502, "c": 7.642}, "sites": [["Ni", "2a", 0, 0, 0], ["Cu", "2a", 0, 0, 0.3349], ["Zn", "2a", 0, 0, 0.6639]], "relaxed_in": "r²SCAN", "starting_structure": "a calculated one from the Alexandria database"}, "values": {"unscreened_plasma_energy_of_free_electrons_eV": 6.6, "least_unscreened_plasma_energy_over_polarisations_eV": 5.62, "polarisation_of_plasmon_and_onset": "along c", "lowest_plasmon_eV": 11.43, "interband_onset_eV": null, "reflectance_percent": {"450 nm": 54, "550 nm": 60, "633 nm": 64, "650 nm": 65}, "permittivity_at_633_nm": {"ε1": -9.0, "ε2": 16}, "interband_ε2": {"0.5 eV": 41, "0.75 eV": 26, "1 eV": 30, "1.25 eV": 25, "1.5 eV": 21, "2 eV": 15, "3 eV": 9.8, "5 eV": 7.5}, "plasmonic_quality_−ε1/ε2_at_633_nm": 0.54, "colour_CIELAB": {"L*": 82, "a*": 1, "b*": 6, "C*": 6}, "sunlight_absorbed_by_an_opaque_piece_percent": 32, "daylight_through_a_10_nm_film_percent": 28, "width_of_hyperbolic_range_eV": 0.0, "absorption_of_a_small_sphere_in_water_um2_per_um3": {"400 to 700 nm": 21, "700 to 1350 nm": 4.3}, "mean_interband_ε2_from_800_to_2500_nm": 27}, "ground_state": {"method": "r²SCAN", "program": "dft", "energy_above_hull_meV_per_atom": 56, "magnetic_order": "none"}, "notes_on_the_results": {"notes": ["The free electrons' plasma energy is 6.60 eV (5.6 along a, 6.8 along b and 7.3 along c). The plasmon is given for light polarised along c, where the crystal conducts best. With the transitions between bands, the lowest plasmon lies at 11.43 eV, where that polarisation's ε₁ rises through zero and ε₂, with the free electrons' part, is 1.9.", "For light polarised along c, the ε₂ of the transitions between bands is already over 1 at 0.3 eV, the lowest energy that is looked at, so no onset is given. A clear window, in which it stays under 1 just above the plasmon, is looked for only where the plasmon lies under 5 eV.", "At 633 nm, depending on the polarisation, it reflects 63% along a, 64% along b and 65% along c, a contrast of 2 points.", "The absorption of a small sphere of it in water has no strong, clear peak between 0.5 and 5 eV, but rises to 71 μm² per μm³ by 5 eV. The sphere's plasmon needs ε₁ near −3.5 and a small ε₂."]}, "run_times": {"this_property": ["r²SCAN single point with independent-particle optics (3 atoms, 1,728 k-points, 864-point k-mesh for the optics, 44 bands, k·p interpolation between the k-points): 64 s on 4 vCPUs (AMD EPYC)."]}}